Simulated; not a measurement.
{"formula": "BaGa2Si2O8", "space_group": "C2/c", "property": "the electronic and static permittivities, Born charges and optical vibrations at Γ", "method": {"name": "the dielectric response, starting from the crystal as relaxed in BLYP", "program": "our DFT code", "run_in": "BLYP", "as_run": ["Our DFT code calculated the response to a field and the vibrations at Γ by perturbation theory in BLYP, for the relaxed crystal."], "by_quantity": ["birefringence: BLYP, of the electrons alone, at long wavelengths; in size", "refractive index: BLYP, of the electrons alone, at long wavelengths"], "in_general": "Perturbation theory gives the electronic permittivity and, except in most magnets, the Born charges. Where it can't take the ground state's functional, another stands in. Harmonic vibrations give the ions' part. Against measurements, r²SCAN's electronic permittivity was typically 5% off (HSE06's 2%), at worst 31% high or 66% low, and the top frequency 3%. Across 120 crystals, r²SCAN's static permittivity was typically 4% off below 20, and 21% above. Our DFT code gives the electrons' response and force constants. A repeat uses VASP. Our own scripts take slopes where runs give only forces or Berry phases, impose symmetry and sum rules, find the modes, and apply Gonze and Lee's formulas."}, "notes": ["Our DFT code calculated the response to a field and the vibrations at Γ by perturbation theory in BLYP, for the relaxed crystal."], "structure": {"cell": {"a": 13.758, "b": 13.508, "c": 8.906, "beta": 100.73}, "sites": [["Ba", "8f", 0.1848, 0.2512, 0.2141], ["Ga", "8f", 0.076, 0.1253, 0.5369], ["Ga", "8f", 0.1303, 0.4343, 0.887], ["Si", "8f", 0.0764, 0.362, 0.5226], ["Si", "8f", 0.1439, 0.0713, 0.9055], ["O", "8f", 0.0442, 0.3674, 0.9912], ["O", "8f", 0.0605, 0.1217, 0.993], ["O", "8f", 0.1071, 0.2505, 0.4694], ["O", "8f", 0.1158, 0.431, 0.3936], ["O", "8f", 0.1322, 0.0489, 0.402], ["O", "8f", 0.1367, 0.3824, 0.6965], ["O", "8f", 0.1448, 0.1174, 0.7355], ["O", "8f", 0.249, 0.1154, 0.0052]], "relaxed_in": "BLYP", "starting_structure": "a measured one from the Crystallography Open Database"}, "values": {"electronic_permittivity": 2.79, "static_permittivity": 8.5, "refractive_index": 1.671, "birefringence": 0.012, "lowest_optical_vibration_at_Γ_in_cm⁻¹": 45, "highest_vibration_at_Γ_without_the_longitudinal_shift_in_cm⁻¹": 1012, "highest_vibration_at_Γ_with_the_longitudinal_shift_in_cm⁻¹": 1029}, "notes_on_the_results": {"notes": ["Electronic permittivity ε∞, with the ions held: 2.80 along b, and from 2.77 to 2.81 in the plane of a and c, with a mean of 2.79. Well below the gap and above the vibrations, the mean gives a refractive index of 1.671, and the birefringence is 0.012.", "Born charges in e, as means over directions, with their range over an element's sites: Ba +2.68, Ga +2.78 to +2.79, Si +3.12 to +3.16, O −1.92 to −1.72.", "Static permittivity, with the ions free and the cell held: 8.40 along b, and from 6.83 to 10.3 in the plane of a and c, with a mean of 8.49. Of the 5.70 that the ions add to the mean, 1.26 comes from the vibration at 64 cm⁻¹ (kinetic energy 62% Ba, 20% O and 12% Ga). The lowest vibration that adds 0.1 or more is at 45 cm⁻¹ (64% Ba, 18% O and 12% Ga), and adds 0.19. The polar vibrations' mean frequency, weighted by what each adds and taken over inverse squares, is 95 cm⁻¹.", "Optical vibrations at Γ, without the longitudinal shift, run from 45 to 1012 cm⁻¹, and number 153. The lowest one's kinetic energy is 64% Ba, 18% O and 12% Ga, and the highest one's 66% O and 33% Si. With the field that a long polar wave brings, the highest frequency in any direction is 1029 cm⁻¹."]}, "run_times": {"this_calculation": ["Our DFT code, BLYP DFPT Γ-point phonons, permittivity and Born charges with their ground state (52 atoms, 12 k-points, 12-point k-mesh for the density and further k-points of its own for the field's response): 2.1 min on 16 vCPUs (AMD EPYC)."]}}